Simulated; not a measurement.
{"formula": "RbBBr4", "space_group": "Pmn2_1", "property": "band gap", "method": {"name": "HSE06, without phonons or spin–orbit coupling, but for the values that name the coupling", "program": "dft"}, "notes": ["HSE06's band edges were sought on its k-mesh, at points where the ground state's bands lie at or near their edges, and where its own levels pointed to a narrower gap. So a place that symmetry doesn't fix is usually taken from those bands, and is only rough.", "Coordinates of k are in the reciprocal axes of the conventional cell."], "caution": "The crystal's structure or ground state is in some doubt; see the notes after the results.", "structure": {"cell": {"a": 9.532, "b": 5.999, "c": 6.775}, "sites": [["Rb", "2a", 0, 0.1895, 0], ["B", "2a", 0, 0.8217, 0.4547], ["Br", "2a", 0, 0.1572, 0.4861], ["Br", "2a", 0, 0.6921, 0.7309], ["Br", "4b", 0.1705, 0.7237, 0.2978]], "relaxed_in": "r²SCAN+rVV10", "starting_structure": "a calculated one from the Open Quantum Materials Database"}, "values": {"band_gap_eV": 5.93, "gap_type": "indirect", "valence_top_at": "near k = (0, 0.5, 0.22)", "conduction_bottom_at": "Γ", "least_direct_gap_eV": 6.05, "least_direct_gap_at": "zone-boundary point k = (0, 0.5, 0)", "band_gap_with_spin_orbit_eV": 5.85}, "ground_state": {"method": "r²SCAN+rVV10", "program": "dft", "energy_above_hull_meV_per_atom": 16, "band_gap_eV": 5.19, "magnetic_order": "none"}, "notes_on_the_results": {"notes": ["The gap with spin–orbit coupling is HSE06's, less the 0.08 eV that the coupling takes from the gap in r²SCAN on this structure.", "The remaining notes are on the crystal's structure and ground state.", "The crystal lies 16 meV per atom above another structure of this formula, one built by analogy with a form of RbBCl₄, in space group Pnma."], "on_the_method": {"known_error": "In our tests on ten ionic halides to which it gave 4 to 6 eV, HSE06 was 1.1 to 2.6 eV narrower than the measured band gap."}}, "run_times": {"this_property": ["HSE06 single point with band energies (12 atoms, 18 k-points, bands at 8 k-points): 28 s on 16 vCPUs (Intel Xeon).", "r²SCAN single point, 2 runs (12 atoms): 15 s (24 k-points) and 34 s (96 k-points) on 4 vCPUs (Intel Xeon).", "r²SCAN single point with band energies (12 atoms, 24 k-points, bands at 52 k-points): 12 s on 16 vCPUs (Intel Xeon).", "r²SCAN single point with band energies, 2 runs (12 atoms, 24 k-points): 14 s (bands at 6 k-points) and 24 s (bands at 15 k-points) on 4 vCPUs (Intel Xeon).", "r²SCAN+SOC single point with band energies (12 atoms, 24 k-points, with a search for the band edges over many further k-points): 67 s on 16 vCPUs (Intel Xeon).", "Together these used 34 vCPU-minutes.", "Of these, the runs added for a study of the band edges with spin–orbit coupling (methods run: r²SCAN, r²SCAN+SOC) used 27 vCPU-minutes.", "A calculation may also rest on runs that weren't added for it."]}}